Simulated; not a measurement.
{"material": "amorphous SiO₂/largely crystalline HfO₂ with an oxide layer of Ac, at 10.9×10¹⁴ cations/cm²", "family": "thinner and thicker dipole layers between amorphous silica and largely crystalline hafnia", "design": {"dopant": "Ac", "codopant": null, "share": 50, "cations": 12}, "added_cations_1e14_per_cm2": {"Ac": 10.88}, "method": "Learned potentials made this structure. NEP89 quenched the two films, and PET-MAD relaxed them, and then, with every mass set to 25 u, melted the middle of the stack at 5000 K, held it at 3200 K for 4.5 ps, cooled it to 1400 K in 9 ps and then to 100 K, and relaxed it. r²SCAN at 500 eV (PAW, Γ point, dipole correction) then relaxed it for up to 12 steps, towards 0.12 eV/Å. Atoms tagged 0 stayed where the potentials put them, and those tagged 2 moved as one body. The undoped stacks' and crystalline oxides' values were calculated beforehand in the DFT code, with the same PAW files. A threshold shift is the vacuum step of a blank, which is the same stack with a layer of HfO₂, less this stack's. The blank's layer has as many cations as this one. What HSE06 adds to the blank is taken from a blank with eight. No cell was tested for whether bonds still join the silica to the hafnia.", "check_against_measurements": "At this dose the method failed its check. With La, Al and Y, mean shifts from the blank were 0.37 V off, where predicting no shift gives 0.29, though the three came out in the measured order. From the stack with no layer, which wasn't the check's zero, they were 0.20 V off. The measured values were interpolated or scaled from other doses, and the other elements and quantities are unchecked at this one. No measured shift was compared for Ac.", "limits": "There is no silicon channel, gate metal or fixed charge, and the layer was put at the interface by hand. The potentials have no explicit long-range electrostatics. PET-MAD's energies favour large dipoles more than r²SCAN's do, so it probably exaggerates differences between layers. The slab's free faces can set its gap. The melt's height is fixed by an assumed volume for each oxide, which the added thickness mostly repeats.", "note": "This is one small glass. Its step scatters from glass to glass by 0.6 to 1.2 V, depending on the layer, so only the mean of many is a prediction. A state's shares are as the DFT code divides it among the atoms, and another division would give other shares.", "zero_of_the_shifts": "The blank only adds HfO₂ to HfO₂, which should shift nothing, yet its vacuum step lies 0.41 ± 0.05 V from that of the stack with no layer, for an unknown cause. So the zero of these shifts is unsure by about that much, and those from the blank were mostly more negative than the measured ones.", "threshold_shift_of_all_cells_V": {"mean": -0.761, "standard_error": 0.081, "cells": 127, "mean_from_the_stack_with_no_layer": -0.349}, "r2SCAN": {"vacuum_step_hafnia_less_silica_eV": -1.166, "slab_gap_eV": 4.161, "highest_filled_state_shares": {"Si": 0.0, "O": 0.88, "Hf": 0.01, "Ac": 0.11}, "lowest_empty_state_shares": {"Si": 0.0, "O": 0.39, "Hf": 0.61, "Ac": 0.0}, "threshold_shift_V": -0.182, "largest_force_left_eV_per_angstrom": 0.458, "dopants": {"Ac": {"effective_coordination_number": 5.7, "oxygen_bond_angstrom": 2.541, "share_of_its_oxygens_on_Si": 0.53, "share_of_its_oxygens_on_Hf": 0.39}}, "Si_O_Si_bridges": 39, "oxygens_on_one_Si": 18, "O_O_bonds": 0}, "structure_from_the_learned_potentials": {"cell_angstrom": [10.5, 10.5, 31.0], "elements": "Si O Si Si Si O O O O Si O O Si O O O O O Si O O Si O O Si Si O Si O Si O O O O Si O O Si O Si O O O Si Si O Si Si Si O Si O O O Si O O O O O O O O Si O O O O O Si O O O Hf Hf Hf Hf Hf Hf O Hf O Hf O O O O O Hf Hf O O O O Hf O O O Hf O O O O O Hf O O O O Hf Hf Hf Hf O O O O O O O O Hf O Hf O O O Hf O O O O Hf O O O O Hf O Hf O O Hf O O Ac O Ac Ac O O Ac O Ac O Ac O O Ac O Ac O O O O Ac O O Ac O Ac Ac O O", "tags": "111101100011101111100011001001100010010001111001001111000110010000110111121221211111212122211222211112121211212212112211112112211122112222221222111111111111111111111111111111", "positions_angstrom": [[9.008, 8.435, 11.269], [9.059, 10.015, 11.726], [5.351, 8.046, 16.685], [1.068, 7.489, 9.743], [8.864, 7.868, 6.202], [10.16, 1.842, 11.904], [1.056, 5.862, 9.809], [5.533, 2.681, 6.539], [7.373, 4.471, 5.899], [2.384, 2.802, 8.755], [1.972, 5.352, 14.37], [9.383, 4.28, 10.156], [5.035, 5.852, 11.466], [10.433, 10.126, 8.43], [3.71, 9.378, 9.37], [8.772, 1.218, 9.645], [7.604, 8.394, 10.397], [3.255, 1.642, 9.562], [7.376, 7.538, 9.023], [9.747, 3.645, 5.25], [7.304, 3.575, 8.343], [9.928, 2.061, 5.63], [6.154, 6.219, 12.575], [1.079, 9.196, 13.448], [4.35, 5.27, 8.659], [6.373, 3.944, 7.05], [1.935, 8.15, 10.98], [0.784, 9.171, 7.418], [3.167, 4.187, 8.54], [2.328, 8.895, 12.438], [0.685, 4.647, 12.072], [6.188, 0.344, 5.52], [8.029, 0.079, 7.366], [1.421, 7.861, 8.103], [0.477, 4.497, 10.474], [2.064, 2.247, 7.291], [4.922, 0.519, 7.873], [6.96, 2.002, 13.45], [10.311, 8.581, 6.281], [8.949, 4.845, 6.032], [3.718, 6.763, 8.738], [10.067, 7.988, 10.116], [5.407, 7.454, 18.211], [8.448, 4.646, 8.871], [4.353, 0.381, 9.354], [1.906, 10.106, 6.734], [2.13, 1.106, 6.158], [8.915, 1.106, 11.251], [5.07, 1.144, 6.373], [5.334, 5.141, 7.39], [4.484, 7.978, 9.403], [3.886, 7.772, 16.049], [5.279, 0.516, 10.644], [7.653, 5.977, 9.358], [7.746, 10.481, 5.76], [3.649, 1.097, 5.574], [9.071, 6.394, 5.527], [5.216, 5.062, 10.032], [6.625, 3.568, 13.614], [9.815, 1.931, 7.259], [0.899, 1.515, 5.159], [5.527, 1.168, 13.494], [9.45, 4.824, 7.589], [9.256, 0.728, 8.198], [8.181, 7.773, 7.687], [7.981, 8.925, 5.32], [3.166, 10.297, 12.202], [7.544, 1.661, 11.944], [8.751, 1.072, 5.043], [1.164, 4.186, 13.586], [5.888, 8.025, 8.638], [1.243, 3.196, 9.835], [1.754, 8.986, 21.647], [7.009, 9.01, 25.528], [6.797, 4.918, 21.886], [8.759, 6.426, 24.429], [5.256, 1.175, 24.427], [3.506, 5.208, 21.841], [5.257, 6.424, 24.43], [8.736, 5.846, 22.133], [8.775, 1.949, 20.425], [7.068, 8.607, 20.192], [0.129, 0.718, 17.851], [6.103, 9.483, 16.538], [1.756, 10.305, 25.898], [7.375, 3.308, 20.878], [0.012, 5.018, 23.95], [5.232, 6.295, 22.28], [0.008, 9.013, 25.529], [1.757, 6.425, 24.434], [0.004, 10.267, 23.945], [0.061, 0.705, 20.101], [1.77, 6.16, 22.333], [3.506, 10.262, 23.943], [0.008, 3.761, 25.531], [7.009, 2.288, 24.139], [1.755, 2.611, 25.954], [6.799, 6.061, 20.281], [8.7, 7.277, 20.406], [3.757, 9.002, 19.965], [3.739, 6.119, 20.027], [8.759, 7.862, 25.956], [1.578, 5.92, 17.469], [5.257, 10.303, 25.899], [7.047, 9.926, 21.826], [0.009, 7.543, 24.139], [8.548, 6.668, 18.402], [7.914, 3.972, 16.439], [8.756, 10.304, 25.903], [3.507, 10.096, 21.734], [8.759, 1.175, 24.428], [3.508, 9.011, 25.527], [10.433, 9.825, 21.784], [1.757, 7.865, 25.957], [5.364, 0.923, 22.263], [10.475, 6.06, 20.187], [7.01, 10.261, 23.943], [3.507, 7.537, 24.141], [5.237, 8.922, 21.992], [8.739, 8.69, 22.126], [10.263, 3.124, 21.2], [5.458, 2.12, 20.544], [0.007, 2.295, 24.136], [1.585, 2.094, 20.62], [7.024, 0.803, 20.176], [7.009, 7.538, 24.14], [8.755, 5.053, 25.9], [5.246, 7.671, 20.333], [8.776, 0.814, 22.19], [2.138, 4.005, 20.93], [5.258, 2.611, 25.953], [3.504, 5.01, 23.947], [0.177, 4.994, 21.79], [1.696, 0.947, 22.288], [7.005, 5.012, 23.945], [3.507, 2.288, 24.14], [5.256, 5.052, 25.903], [3.506, 3.759, 25.53], [8.759, 2.612, 25.956], [1.755, 1.177, 24.425], [4.985, 3.8, 21.584], [5.258, 7.862, 25.954], [7.008, 3.759, 25.528], [1.757, 5.054, 25.91], [0.852, 9.367, 17.308], [4.479, 5.669, 14.544], [4.591, 4.591, 16.584], [8.385, 5.484, 13.686], [1.679, 7.783, 19.339], [3.963, 4.886, 12.202], [3.407, 7.979, 13.283], [3.844, 2.275, 12.064], [6.397, 6.965, 15.855], [7.098, 1.537, 16.91], [10.26, 3.886, 14.366], [3.081, 4.277, 18.275], [9.687, 6.63, 15.457], [5.494, 2.848, 18.662], [10.162, 4.191, 16.914], [8.93, 7.486, 12.534], [6.557, 5.141, 17.952], [0.353, 1.851, 16.254], [2.001, 2.784, 13.507], [9.051, 2.338, 18.47], [3.525, 1.332, 20.443], [5.47, 9.381, 12.542], [10.065, 8.7, 19.99], [8.849, 0.053, 17.244], [8.484, 8.262, 16.762], [7.984, 1.377, 14.556], [0.055, 1.033, 14.04], [1.485, 7.591, 15.425], [1.474, 2.384, 18.592], [4.732, 7.453, 10.944]]}, "structure_after_r2SCAN": {"cell_angstrom": [10.5, 10.5, 31.0], "elements": "Si O Si Si Si O O O O Si O O Si O O O O O Si O O Si O O Si Si O Si O Si O O O O Si O O Si O Si O O O Si Si O Si Si Si O Si O O O Si O O O O O O O O Si O O O O O Si O O O Hf Hf Hf Hf Hf Hf O Hf O Hf O O O O O Hf Hf O O O O Hf O O O Hf O O O O O Hf O O O O Hf Hf Hf Hf O O O O O O O O Hf O Hf O O O Hf O O O O Hf O O O O Hf O Hf O O Hf O O Ac O Ac Ac O O Ac O Ac O Ac O O Ac O Ac O O O O Ac O O Ac O Ac Ac O O", "tags": "111101100011101111100011001001100010010001111001001111000110010000110111121221211111212122211222211112121211212212112211112112211122112222221222111111111111111111111111111111", "positions_angstrom": [[8.999, 8.431, 11.259], [8.997, 10.005, 11.697], [5.871, 7.297, 16.59], [1.06, 7.462, 9.727], [8.864, 7.868, 6.202], [10.167, 1.782, 11.9], [1.024, 5.836, 9.762], [5.533, 2.681, 6.539], [7.373, 4.471, 5.899], [2.384, 2.802, 8.755], [1.998, 5.155, 14.367], [9.372, 4.259, 10.143], [5.002, 5.858, 11.473], [10.433, 10.126, 8.43], [3.658, 9.362, 9.282], [8.775, 1.233, 9.626], [7.593, 8.37, 10.381], [3.262, 1.624, 9.53], [7.352, 7.531, 9.012], [9.747, 3.645, 5.25], [7.304, 3.575, 8.343], [9.928, 2.061, 5.63], [6.117, 6.207, 12.588], [1.099, 9.122, 13.36], [4.35, 5.27, 8.659], [6.373, 3.944, 7.05], [1.967, 8.101, 10.928], [0.784, 9.171, 7.418], [3.167, 4.187, 8.54], [2.354, 8.911, 12.347], [0.697, 4.639, 12.038], [6.188, 0.344, 5.52], [8.029, 0.079, 7.366], [1.421, 7.861, 8.103], [0.465, 4.476, 10.456], [2.064, 2.247, 7.291], [4.922, 0.519, 7.873], [6.957, 1.949, 13.384], [10.311, 8.581, 6.281], [8.949, 4.845, 6.032], [3.718, 6.763, 8.738], [10.068, 7.98, 10.117], [5.916, 6.649, 18.106], [8.446, 4.64, 8.873], [4.344, 0.343, 9.343], [1.906, 10.106, 6.734], [2.13, 1.106, 6.158], [8.899, 1.113, 11.241], [5.07, 1.144, 6.373], [5.334, 5.141, 7.39], [4.471, 7.987, 9.381], [4.375, 7.223, 15.948], [5.307, 0.402, 10.597], [7.646, 5.973, 9.332], [7.746, 10.481, 5.76], [3.649, 1.097, 5.574], [9.071, 6.394, 5.527], [5.225, 5.082, 10.023], [6.648, 3.521, 13.619], [9.815, 1.931, 7.259], [0.899, 1.515, 5.159], [5.536, 1.09, 13.452], [9.45, 4.824, 7.589], [9.256, 0.728, 8.198], [8.181, 7.773, 7.687], [7.981, 8.925, 5.32], [3.148, 10.305, 12.072], [7.504, 1.711, 11.845], [8.751, 1.072, 5.043], [1.171, 4.047, 13.513], [5.876, 8.038, 8.609], [1.225, 3.18, 9.803], [2.249, 7.828, 21.535], [7.543, 7.775, 25.464], [7.317, 3.764, 21.805], [9.293, 5.191, 24.365], [5.791, -0.061, 24.363], [4.052, 4.071, 21.709], [5.791, 5.188, 24.366], [9.274, 4.655, 22.086], [9.3, 0.759, 20.431], [7.613, 7.495, 20.075], [0.687, 0.153, 17.55], [6.692, 8.708, 16.562], [2.29, 9.07, 25.834], [7.898, 2.15, 20.821], [0.546, 3.782, 23.886], [5.763, 5.117, 22.248], [0.542, 7.778, 25.465], [2.291, 5.189, 24.37], [0.538, 9.032, 23.881], [0.554, -0.432, 20.158], [2.323, 4.981, 22.291], [4.04, 9.027, 23.879], [0.542, 2.525, 25.467], [7.543, 1.052, 24.075], [2.289, 1.376, 25.89], [7.325, 4.956, 20.23], [9.226, 6.072, 20.337], [4.289, 7.928, 19.914], [4.344, 4.988, 19.924], [9.293, 6.626, 25.892], [2.173, 5.008, 17.518], [5.791, 9.068, 25.835], [7.556, 8.757, 21.744], [0.543, 6.308, 24.075], [9.057, 5.583, 18.3], [8.338, 2.958, 16.681], [9.29, 9.068, 25.839], [4.029, 8.95, 21.672], [9.293, -0.06, 24.364], [4.042, 7.775, 25.463], [10.936, 8.634, 21.678], [2.292, 6.629, 25.893], [5.917, -0.26, 22.22], [11.002, 4.958, 20.117], [7.544, 9.025, 23.879], [4.041, 6.301, 24.077], [5.771, 7.742, 21.922], [9.257, 7.484, 22.042], [10.775, 1.995, 21.148], [5.97, 1.002, 20.466], [0.541, 1.06, 24.072], [2.094, 0.905, 20.621], [7.529, -0.352, 20.118], [7.543, 6.302, 24.076], [9.289, 3.818, 25.836], [5.767, 6.593, 20.217], [9.273, -0.384, 22.169], [2.656, 2.843, 20.86], [5.792, 1.376, 25.889], [4.038, 3.775, 23.883], [0.736, 3.86, 21.691], [2.256, -0.254, 22.272], [7.539, 3.776, 23.881], [4.041, 1.052, 24.076], [5.79, 3.817, 25.839], [4.04, 2.524, 25.466], [9.293, 1.376, 25.892], [2.289, -0.059, 24.361], [5.521, 2.634, 21.584], [5.792, 6.627, 25.89], [7.542, 2.524, 25.464], [2.292, 3.819, 25.846], [1.314, 8.674, 17.348], [4.627, 5.056, 14.583], [4.923, 3.647, 16.414], [8.394, 5.522, 13.739], [2.221, 6.849, 19.11], [3.93, 4.861, 12.15], [3.446, 8.046, 13.226], [3.876, 2.189, 12.001], [6.807, 6.174, 15.736], [7.591, 0.737, 16.765], [10.256, 3.727, 14.268], [3.452, 3.055, 18.089], [9.999, 6.408, 15.629], [5.868, 1.851, 18.664], [10.504, 4.117, 16.746], [8.907, 7.486, 12.527], [6.842, 4.261, 17.829], [1.076, 1.603, 16.264], [2.033, 2.678, 13.402], [9.526, 0.96, 18.448], [4.068, 0.169, 20.466], [5.534, 9.272, 12.54], [10.468, 7.592, 19.815], [9.679, -0.538, 16.175], [9.017, 7.791, 17.307], [8.005, 1.194, 14.364], [0.024, 0.874, 14.096], [1.791, 7.498, 15.192], [2.173, 1.04, 18.645], [4.735, 7.464, 10.915]]}, "run_times": ["melt and quench of 2 cells with the learned potential PET-MAD, 64 runs (174 atoms): 2,699 to 5,147 s each on 4 vCPUs (AMD EPYC, Intel Xeon).", "r²SCAN relaxation, 128 runs (174 atoms): 419 to 4,135 s each on 16 vCPUs (AMD EPYC, Intel Xeon).", "a step, with no result as it stopped with an error, 8 runs: 7 to 9 s each on 16 vCPUs (AMD EPYC, Intel Xeon)."]}